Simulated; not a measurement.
{"formula": "YZrCu4", "space_group": "P4/mmm", "property": "electric field gradients and quadrupole couplings", "method": {"name": "r²SCAN", "program": "dft", "known_error": "In our tests on 74 crystals, none a known magnet or with a U, 83 quadrupole couplings lay typically 10% from the measured ones, but small ones can be far off, and in four salts with nearly degenerate d orbitals Fe's Mössbauer splittings were mostly 1.6 to 3 times too large."}, "notes": ["The gradients are for atoms at rest. Vzz is the tensor's principal value of largest size. A coupling is the size of eQVzz/h, for the isotope's tabulated quadrupole moment Q (Stone, IAEA, INDC(NDS)-0833, 2021). A site's number counts its element's sites in the structure's order.", "The gradients are those of the magnetic state, whose order, uneven filling of the orbitals or slight distortion can give a site a gradient or an asymmetry that the structure's symmetry forbids. Where it makes a site's atoms differ, the largest is given. An NQR line leaves out the hyperfine field of that order, which would split it.", "The remaining notes are on the crystal's structure and ground state.", "r²SCAN can give a metal moments that are too large, or that the real one lacks, and can choose the wrong order."], "caution": "Some of these results are doubtful; see the notes after them.", "structure": {"cell": {"a": 3.355, "c": 8.683}, "sites": [["Y", "1a", 0, 0, 0], ["Zr", "1d", 0.5, 0.5, 0.5], ["Cu", "2g", 0, 0, 0.3298], ["Cu", "2h", 0.5, 0.5, 0.1936]], "relaxed_in": "r²SCAN", "starting_structure": "a calculated one from the Open Quantum Materials Database"}, "values": {"sites": {"Y": {"Vzz_1e21_V_per_m2": -0.61, "asymmetry": 0.0}, "Zr": {"Vzz_1e21_V_per_m2": 3.32, "asymmetry": 0.0, "isotope": "91Zr", "quadrupole_coupling_size_MHz": 14.1, "highest_NQR_line_MHz": 4.24}, "Cu1": {"Vzz_1e21_V_per_m2": 1.47, "asymmetry": 0.0, "Vzz_axis": "along c (along its bonds to Cu and Y)", "isotope": "63Cu", "quadrupole_coupling_size_MHz": 7.83, "highest_NQR_line_MHz": 3.91}, "Cu2": {"Vzz_1e21_V_per_m2": 1.71, "asymmetry": 0.0, "Vzz_axis": "along c (towards a neighbouring Zr)", "isotope": "63Cu", "quadrupole_coupling_size_MHz": 9.09, "highest_NQR_line_MHz": 4.54}}}, "ground_state": {"method": "r²SCAN", "program": "dft", "energy_above_hull_meV_per_atom": 87, "magnetic_order": "antiferromagnetic", "kind_of_order_is_decided_in_this_method": false}, "notes_on_the_results": {"notes": ["By Löwdin's projections, Cu1's d orbitals hold 9.69 electrons, and dxy + dx²−y² − (dxz + dyz)/2 − dz² is +0.02, with z along the axis of Vzz; Cu2's d orbitals hold 9.71 electrons, and dxy + dx²−y² − (dxz + dyz)/2 − dz² is +0.04, with z along the axis of Vzz. These counts move charge from anions to cations, so they compare only between sites with like neighbours, and to about 0.03 electron. A positive imbalance makes Vzz more positive, but uneven p orbitals, which aren't counted, often outweigh it.", "At Y and Zr, a coarser mesh of k-points may change the gradient by up to a quarter, or by 0.04 × 10²¹ V/m² where it is small.", "The remaining notes are on the crystal's structure and ground state.", "The magnetic order is undecided, since the lowest states are too close to rank with confidence."]}, "run_times": {"this_property": ["r²SCAN single point with electric field gradients, 2 runs (12 atoms, spin-polarised): 26 s (484 k-points) and 56 s (968 k-points) on 16 vCPUs (Intel Xeon).", "r²SCAN single point (12 atoms, 484 k-points, spin-polarised): 42 s on 16 vCPUs (Intel Xeon).", "Together these used 33 vCPU-minutes."]}}